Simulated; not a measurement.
{"formula": "CrPdAu6", "space_group": "P4/mmm", "property": "magnetocrystalline anisotropy and orbital moments", "method": {"name": "r²SCAN with spin–orbit coupling, in the projected form, by second variation, summed by tetrahedra", "program": "dft", "known_error": "On 20 ferromagnetic metals in our tests, given their measured structures and orders, it had the measured easy direction for 16 and the anisotropy constant within a factor of two for 10, but another order can reverse its sign. r²SCAN has no unique form for spins that can tilt. On 60 random magnets with small cells, in the DFT code but with smearing, older PAW data and coarser k-meshes, the spin–orbit part in its multicollinear form, which we trust less, differed from the projected form's by a median of 21%, and had the other sign for 6. In the projected form, second variation came within 10% of self-consistent runs for 56 of the 58 of those that had both."}, "notes": ["In the calculated order, spins are opposed in all of the Cr–Cr pairs at 4.08 Å and in none at 5.77 Å. The real crystal's pattern can be another.", "With so heavy an element, second variation can be a third off a self-consistent result.", "The anisotropy is for 0 K, and includes the dipolar energy. We haven't tested the orbital moments against measurements.", "The remaining notes are on the crystal's structure and ground state.", "r²SCAN puts the magnetic metals Cr, Fe and Co too low in energy beside many of their compounds, so one that has been made can seem unstable, most of all where that element is among its competing phases.", "r²SCAN can give a metal moments that are too large, or that the real one lacks, and can choose the wrong order."], "structure": {"cell": {"a": 4.082, "c": 8.143}, "sites": [["Cr", "1a", 0, 0, 0], ["Pd", "1b", 0, 0, 0.5], ["Au", "1c", 0.5, 0.5, 0], ["Au", "1d", 0.5, 0.5, 0.5], ["Au", "4i", 0, 0.5, 0.2496]], "relaxed_in": "r²SCAN", "starting_structure": "a calculated one from the Alexandria database"}, "values": {"anisotropy_constant_MJ_per_m3": 0.64, "anisotropy_energy_meV_per_magnetic_atom": 0.54, "easy_axis": "c", "direction_is_clear_of_the_k_point_error": true, "orbital_moments_μB": {"spins along c": {"Cr": -0.018}, "spins along a": {"Cr": -0.016}}}, "ground_state": {"method": "r²SCAN", "program": "dft", "energy_above_hull_meV_per_atom": 14, "magnetic_order": "antiferromagnetic"}, "notes_on_the_results": {"notes": ["Spin–orbit coupling is added to the collinear state by second variation. In r²SCAN the spin moments within atomic spheres are Cr ±3.88 μB.", "The easy axis is c. Spins at right angles to it, along a, cost 0.54 meV per magnetic atom more, so K = 0.64 MJ/m³, to within about 0.06 from the k-points and how they are summed.", "In meV per magnetic atom, the energy along a less that along c is made of +0.50 from spin–orbit coupling in second variation with smearing, +0.02 from removing the smearing and +0.02 from the dipolar fields between the atoms (without a sample's shape). Half the change in each element's spin–orbit energy is Cr −0.05, Pd +0.11, Au +0.28. That splits what two elements cause together equally between them, and would add up to the first part if second order were exact.", "Orbital moments are means over a site's atoms, projected on orthogonalised (Löwdin) atomic orbitals, in second variation, and positive where parallel to the atom's spin.", "The dipolar part is summed over the spin density of the run without spin–orbit coupling. It leaves out each atom's field on itself, taking an atom to be all the points that lie nearest to it.", "In its projected form, r²SCAN sees the spin density only along the direction that is being tested, so a tilt of the spins away from that direction has no exchange field.", "The finest k-mesh has 3,969 points. The directions' energies are summed on it by tetrahedra, which have no smearing but converge more slowly with the k-mesh. The density, the spin and orbital moments and the elements' shares have a Gaussian smearing of 0.1 eV. The PAW data and the cutoff, of 528 eV, are the defaults of the DFT code."]}, "run_times": {"this_property": ["r²SCAN single point (16 atoms, 147 k-points, spin-polarised): 62 s on 4 vCPUs (Intel Xeon).", "NumPy and SciPy, dipolar sum over the spin density: 20 s on 4 vCPUs (Intel Xeon).", "r²SCAN single point with force-theorem magnetic anisotropy, continued from the converged state, 2 runs (16 atoms, 147 k-points, spin-polarised): 12 min (1,176-point k-mesh for the non-self-consistent bands) and 31 min (3,969-point k-mesh for the non-self-consistent bands) on 4 vCPUs (Intel Xeon).", "Together these used 3.0 vCPU-hours."]}}